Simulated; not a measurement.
{"formula": "Y4PtS3", "space_group": "Cmmm", "property": "electric field gradients and quadrupole couplings", "method": {"name": "r²SCAN", "program": "dft", "known_error": "In our tests on 74 crystals, 83 quadrupole couplings of various elements lay typically 10% from the measured ones, and within 25% four times in five, though small ones can be far off."}, "notes": ["The gradients are for atoms at rest. Vzz is the tensor's principal value of largest size. A coupling is the size of eQVzz/h, for the isotope's tabulated quadrupole moment Q (Stone, IAEA, INDC(NDS)-0833, 2021). A site's number counts its element's sites in the structure's order.", "Spin–orbit coupling is left out, which can move the gradients at and beside Pt. In our tests it moved some heavy elements' by next to nothing, and Bi's in Bi₂Se₃ by over half."], "caution": "Some of these results are doubtful; see the notes after them.", "structure": {"cell": {"a": 8.028, "b": 11.302, "c": 3.912}, "sites": [["Y", "4g", 0.2548, 0, 0], ["Y", "4j", 0, 0.25, 0.5], ["Pt", "2c", 0.5, 0, 0.5], ["S", "2d", 0, 0, 0.5], ["S", "4e", 0.25, 0.25, 0]], "relaxed_in": "r²SCAN", "starting_structure": "a calculated one from the Alexandria database"}, "values": {"sites": {"Y1": {"Vzz_1e21_V_per_m2": 2.56, "asymmetry": 0.19}, "Y2": {"Vzz_1e21_V_per_m2": -4.4, "asymmetry": 0.27}, "Pt": {"Vzz_1e21_V_per_m2": null}, "S1": {"Vzz_1e21_V_per_m2": -1.09, "asymmetry": 0.46, "Vzz_axis": "along a", "isotope": "33S", "quadrupole_coupling_size_MHz": 1.83, "highest_NQR_line_MHz": 0.947}, "S2": {"Vzz_1e21_V_per_m2": 1.69, "asymmetry": 0.91, "Vzz_axis": "at 53° to its shortest bond (to Y)", "isotope": "33S", "quadrupole_coupling_size_MHz": 2.83, "highest_NQR_line_MHz": 1.6}}}, "ground_state": {"method": "r²SCAN", "program": "dft", "energy_above_hull_meV_per_atom": 37, "magnetic_order": "none"}, "notes_on_the_results": {"notes": ["In 10²¹ V/m², Vzz comes out as −22.8 (asymmetry 0.78) at Pt. That isn't given as a value, since it's what is left of large parts that cancel, on which our codes have disagreed.", "By Löwdin's projections, S1's p orbital along the axis of Vzz holds 1.59 electrons, and the two across it 1.59 each on average; S2's p orbital along the axis of Vzz holds 1.58 electrons, and the two across it 1.59 each on average. These counts move charge from anions to cations, so they compare only between sites with like neighbours, and to about 0.03 electron. In our tests an imbalance of under 0.2 electron followed the gradient poorly.", "At Y1 and Y2, a coarser mesh of k-points may change the gradient by up to a quarter, or by 0.04 × 10²¹ V/m² where it is small.", "Where the asymmetry is near 1, Vzz's sign and axis say little."]}, "run_times": {"this_property": ["r²SCAN single point with electric field gradients, 2 runs (8 atoms): 10 s (1,024 k-points) and 13 s (2,200 k-points) on 16 vCPUs (AMD EPYC).", "r²SCAN single point (8 atoms, 528 k-points): 17 s on 4 vCPUs (AMD EPYC).", "Together these used 7.3 vCPU-minutes."]}}